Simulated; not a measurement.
{"formula": "MgCdSi2As4", "space_group": "I-4", "property": "point defect", "of": {"defect": "Si on Mg's site"}, "method": {"name": "HSE06 supercell at one k-point, with the atoms held where r²SCAN left them after a search in PBEsol, and corrected for its size", "program": "VASP 6.6.1, with our DFT code for the band gap and the permittivities, and pydefect 0.10.1 for the correction"}, "notes": ["Charges from +2 to −2 were calculated, in a supercell of 48 atoms whose images lie 10.8 Å apart. There, at one mean-value k-point, away from Γ, VASP relaxed 19 defect structures with PBEsol, and then, with r²SCAN, the best at each charge that the defect held. A relaxation stops, often at its first step in the second functional, once it is predicted to gain under 4 meV more in the first or 8 meV in the second, and that gain is counted. One that runs out of steps may have up to 50 meV left. The size correction (after Kumagai and Oba) uses a static permittivity of 12.0 to 12.3 by axis.", "Only the nearest neighbours are listed, so longer bonds may be left out.", "The remaining notes are on the crystal's structure and ground state.", "The gap in r²SCAN is typically 20 to 30% too narrow, by our tests."], "caution": "Some of these results are doubtful; see the notes after them.", "structure": {"cell": {"a": 5.913, "c": 10.823}, "sites": [["Mg", "2a", 0, 0, 0], ["Cd", "2c", 0, 0.5, 0.25], ["Si", "2b", 0, 0, 0.5], ["Si", "2d", 0, 0.5, 0.75], ["As", "8g", 0.2114, 0.2535, 0.6229]], "relaxed_in": "r²SCAN", "starting_structure": "a calculated one from the Open Quantum Materials Database"}, "values": {"host_band_gap_eV": 1.88, "stable_charges": [2, 1, 0], "transition_levels": [{"charges": "+2/+1", "above_valence_band_eV": 1.03, "below_conduction_band_eV": 0.86}, {"charges": "+1/0", "above_valence_band_eV": 1.24, "below_conduction_band_eV": 0.65}]}, "ground_state": {"method": "r²SCAN", "program": "our DFT code", "energy_above_hull_meV_per_atom": 0, "magnetic_order": "none"}, "notes_on_the_results": {"notes": ["VASP then ran HSE06 on five of the defect's structures and on the perfect cell, with the atoms held. Those are the states that were stable in r²SCAN or might become so, and the hybrid hasn't tested any other charge. The valence-band top is the perfect cell's highest level, moved by r²SCAN's step from its k-point to the true top, and the gap of 1.9 eV is HSE06's by our DFT code.", "As the Fermi level rises through the gap, the defect's charge goes from +2 to +1, then 0. (+2/+1) lies 1.03 eV above the valence-band top and 0.86 eV below the conduction-band bottom. (+1/0) lies 1.24 eV above the valence-band top and 0.65 eV below the conduction-band bottom. No negative state was found to be stable in the gap (though the crossing (0/−1) lies only 0.21 eV inside the conduction band).", "Counting from the valence-band top, the study from r²SCAN's energies, in the same gap, has (+2/+1) at 0.93 eV; (+1/0) at 1.20 eV.", "At a charge of +2, it has 4 As at 2.46 Å, where Mg had 4 As at 2.61 Å. At a charge of +1, with one unpaired electron and 59% of the atoms' spin on one Si and two As, it has 4 As at 2.47 to 2.49 Å, where Mg had 4 As at 2.61 Å. At a charge of 0, it has 4 As at 2.48 to 2.56 Å, where Mg had 4 As at 2.61 Å, and lies 0.4 Å off the site.", "The charge +1 is stable by only 0.10 eV, which is within this method's error, so it may not be stable at all."], "on_the_method": {"known_error": "This sort of defect wasn't checked systematically, but donors' levels deeper than 0.1 eV were 0.3 eV from measured ones on average, and anion vacancies' 0.5 eV."}}, "run_times": {"this_property": ["Our DFT code, r²SCAN single point (8 atoms, 4×4×4 k-mesh): 8 s on 4 vCPUs (Intel Xeon 6975P-C).", "Our DFT code, HSE06 single point with band energies (8 atoms, 4×4×4 k-mesh, bands at 4 k-points): 51 s on 16 vCPUs (Intel Xeon).", "Our DFT code, r²SCAN single point with band energies (8 atoms, 5×5×5 k-mesh, bands at 4 k-points): 10 s on 4 vCPUs (Intel Xeon Platinum 8259CL).", "Our DFT code, r²SCAN DFPT Γ-point phonons, permittivity and Born charges with their ground state (8 atoms, 75 k-points, 7×7×7 k-mesh for the density and further k-points of its own for the field's response): 2.8 min on 4 vCPUs (Intel Xeon 6975P-C).", "pydefect, finite-size charge corrections, 22 runs: 2 to 4 s each on 4 vCPUs, summing to 56 s.", "Its runs, timed or not, include those on the perfect crystal, and the semilocal search for the defect's structures."]}}